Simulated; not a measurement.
{"formula": "Pd4In3Ga", "space_group": "R3", "property": "optical response and colour of a metal", "method": {"name": "r²SCAN", "program": "dft", "known_error": "In our tests on 21 metals, its reflectance near 633 nm missed the measured one by 4 percentage points in the median, but by 19 to 28 in copper, TiN and AuAl₂, and in an earlier test by 38 in VN."}, "notes": ["The spectrum is that of independent particles, without local fields or spin–orbit coupling. The free electrons' damping isn't calculated, but taken as 0.1 eV. The transitions between bands are smeared by 0.1 eV, and their lifetimes, which would smooth peaks and dips, are left out.", "A reflectance is a flat surface's at normal incidence, and the colour is that of its mirror reflection in daylight. They and ε are means over polarisations. The film is free-standing and has that mean ε, and the sunlight is AM1.5G. The sphere is far smaller than the wavelength, and a value for a range is a mean over photon energy.", "The lowest plasmon is taken as the first energy at which ε₁ rises through zero with an ε₂ under 2, or under 5 if that zero is sharp. The strongest peak of energy loss can lie far higher. Over 8 eV ε₁ often grazes zero, so the plasmon can be many eV wide, and another zero could have counted. Its energy hasn't been tested against measurement."], "values": {"unscreened_plasma_energy_of_free_electrons_eV": 5.02, "least_unscreened_plasma_energy_over_polarisations_eV": 4.92, "polarisation_of_plasmon_and_onset": "none, as they are those of the mean ε", "lowest_plasmon_eV": 12.01, "interband_onset_eV": null, "reflectance_percent": {"450 nm": 52, "550 nm": 62, "633 nm": 64, "650 nm": 64}, "permittivity_at_633_nm": {"ε1": -8.7, "ε2": 24}, "interband_ε2": {"0.5 eV": 69, "0.75 eV": 30, "1 eV": 21, "1.25 eV": 23, "1.5 eV": 28, "2 eV": 23, "3 eV": 12, "5 eV": 6.3}, "plasmonic_quality_−ε1/ε2_at_633_nm": 0.36, "colour_CIELAB": {"L*": 83, "a*": -1, "b*": 8, "C*": 8}, "sunlight_absorbed_by_an_opaque_piece_percent": 38, "daylight_through_a_10_nm_film_percent": 23, "width_of_hyperbolic_range_eV": 0.0, "absorption_of_a_small_sphere_in_water_um2_per_um3": {"400 to 700 nm": 17, "700 to 1350 nm": 5.1}, "mean_interband_ε2_from_800_to_2500_nm": 31}, "structure": {"cell": {"a": 7.388, "c": 8.709}, "sites": [["Pd", "3a", 0, 0, 0], ["Pd", "9b", 0.0318, 0.7731, 0.4944], ["In", "9b", 0.1095, 0.3969, 0.9155], ["Ga", "3a", 0, 0, 0.7078]], "relaxed_in": "r²SCAN", "starting_structure": "a calculated one from the Open Quantum Materials Database"}, "ground_state": {"method": "r²SCAN", "program": "dft", "energy_above_hull_meV_per_atom": 20, "magnetic_order": "none"}, "notes_on_the_results": {"notes": ["The free electrons' plasma energy is 5.02 eV (4.9 across c and 5.2 along c). The mean ε₁ first rises through zero at 1.23 eV, but with an ε₂ of 24 that is too damped to count as a plasmon. The lowest zero that is sharp, or has little loss, is the plasmon at 12.01 eV.", "Up to 8 eV, the mean ε₂ of the transitions between bands has a local peak of 32 at 1.7 eV. It is already over 1 at 0.3 eV, the lowest energy that is looked at, so no onset is given. A clear window, in which it stays under 1 just above the plasmon, is looked for only where the plasmon lies under 5 eV.", "The absorption of a small sphere of it in water has no strong, clear peak between 0.5 and 5 eV, but rises to 69 μm² per μm³ by 5 eV. The sphere's plasmon needs ε₁ near −3.5 and a small ε₂.", "From 1.64 eV to 1.72 eV, ε₁ is negative for one polarisation and positive for another. But to count as hyperbolic it has to be larger in size than ε₂ in both, and no such range is 0.05 eV wide. Within that stretch it comes nearest at 1.69 eV, where ε is −2.5 + 32i across c and 2.5 + 33i along c."]}, "run_times": {"this_property": ["r²SCAN single point with independent-particle optics (8 atoms, 432 k-points, 125 bands, k·p interpolation between the k-points): 2.7 min on 4 vCPUs (AMD EPYC)."]}}